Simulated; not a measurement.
{"formula": "Rb3AuPb4", "space_group": "Pmmn", "property": "Bader charges", "method": {"name": "r²SCAN, with Bader's analysis of the density", "program": "our DFT code", "known_error": "In our tests on over 100 crystals, our DFT code's and VASP's mean charges of an element differed by 0.01 e in the median, and by about 0.3 e at most, in perchlorates, where our DFT code's match a calculation with all the electrons."}, "notes": ["A Bader charge is not an oxidation state: in a salt it's usually smaller, and in an alloy it also counts how the atoms share the space.", "Our own script averages the atoms' charges, and gives any maximum of the density on a bond between two like atoms of a non-metal or metalloid to those atoms.", "The values leave out spin–orbit coupling.", "The remaining notes are on the crystal's structure and ground state.", "Without spin–orbit coupling, the gap in r²SCAN of a compound of Pb, Bi or Po can be far wider than the real one, as it is in PbTe and Bi₂Te₃."], "caution": "The crystal's structure or ground state is in some doubt; see the notes after the results.", "values": {"mean_charges_e": {"Rb": 0.75, "Au": -0.78, "Pb": -0.37}, "mean_basin_volumes_Å3": {"Rb": 33.8, "Au": 35.0, "Pb": 48.6}}, "structure": {"origin_choice": 2, "cell": {"a": 7.182, "b": 13.408, "c": 6.896}, "sites": [["Rb", "2a", 0.25, 0.25, 0.0528], ["Rb", "4e", 0.25, 0.0001, 0.6753], ["Au", "2b", 0.25, 0.75, 0.8159], ["Pb", "4e", 0.25, 0.6292, 0.1674], ["Pb", "4f", 0.5213, 0.25, 0.5351]], "relaxed_in": "r²SCAN", "starting_structure": "a calculated one from the Materials Project"}, "ground_state": {"method": "r²SCAN", "program": "our DFT code", "energy_above_hull_meV_per_atom": 0, "magnetic_order": "none"}, "notes_on_the_results": {"notes": ["The remaining notes are on the crystal's structure and ground state.", "The crystal's relaxation moved far from the starting structure."]}, "run_times": {"this_property": ["Our DFT code, r²SCAN single point with Bader charges (16 atoms, 64 k-points): 49 s on 4 vCPUs (AMD EPYC)."]}}